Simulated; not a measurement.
{"formula": "C20H36Sn2", "space_group": "P-1", "property": "Bader charges", "method": {"name": "r²SCAN+rVV10, with Bader's analysis of the density", "program": "our DFT code", "known_error": "In our tests on over 100 crystals, our DFT code's and VASP's mean charges of an element differed by 0.01 e in the median, and by about 0.3 e at most, in perchlorates, where our DFT code's match a calculation with all the electrons."}, "notes": ["Sites are numbered by element in the order of the structure's list, and are given only where an element's atoms differ by 0.05 e or more.", "A Bader charge is not an oxidation state: in a salt it's usually smaller, and in an alloy it also counts how the atoms share the space.", "Our own script averages the atoms' charges, and gives any maximum of the density on a bond between two like atoms of a non-metal or metalloid to those atoms.", "The values leave out spin–orbit coupling.", "The remaining notes are on the crystal's structure and ground state.", "In a crystal of molecules, the gap in r²SCAN+rVV10 was typically 35 to 45% narrower than by G₀W₀ in our tests."], "values": {"mean_charges_e": {"Sn": 1.58, "C": -0.19, "H": 0.02}, "charges_of_unlike_sites_e": {"C1": -0.46, "C2": -0.11, "C3": -0.28, "C4": 0.0, "C5": -0.45, "C6": -0.03, "C7": -0.44, "C8": -0.08, "C9": -0.01, "C10": -0.02}, "mean_basin_volumes_Å3": {"Sn": 18.1, "C": 10.8, "H": 7.0}}, "structure": {"cell": {"a": 7.002, "b": 8.232, "c": 9.615, "alpha": 78.29, "beta": 77.74, "gamma": 69.81}, "sites": [["Sn", "2i", 0.0302, 0.2458, 0.2989], ["C", "2i", 0.0221, 0.0666, 0.1684], ["C", "2i", 0.034, 0.4651, 0.9359], ["C", "2i", 0.1305, 0.4602, 0.1543], ["C", "2i", 0.176, 0.5704, 0.244], ["C", "2i", 0.2469, 0.1226, 0.449], ["C", "2i", 0.2433, 0.3508, 0.9328], ["C", "2i", 0.2667, 0.6461, 0.5767], ["C", "2i", 0.3053, 0.3517, 0.0595], ["C", "2i", 0.3672, 0.2437, 0.8166], ["C", "2i", 0.4852, 0.736, 0.8995], ["H", "2i", 0.0191, 0.1321, 0.0579], ["H", "2i", 0.0418, 0.6293, 0.3206], ["H", "2i", 0.1138, 0.9756, 0.7951], ["H", "2i", 0.1596, 0.9526, 0.1722], ["H", "2i", 0.1692, 0.0669, 0.5483], ["H", "2i", 0.2247, 0.6764, 0.1746], ["H", "2i", 0.3052, 0.2181, 0.475], ["H", "2i", 0.2822, 0.5197, 0.5493], ["H", "2i", 0.3002, 0.493, 0.3052], ["H", "2i", 0.2695, 0.2001, 0.7675], ["H", "2i", 0.2844, 0.7352, 0.4776], ["H", "2i", 0.3875, 0.6296, 0.6384], ["H", "2i", 0.3773, 0.0185, 0.4053], ["H", "2i", 0.4473, 0.3165, 0.7299], ["H", "2i", 0.3918, 0.8372, 0.9659], ["H", "2i", 0.4004, 0.6423, 0.9121], ["H", "2i", 0.4839, 0.1269, 0.8584], ["H", "2i", 0.5096, 0.2019, 0.2127]], "relaxed_in": "r²SCAN+rVV10", "starting_structure": "a measured one from the Crystallography Open Database"}, "ground_state": {"method": "r²SCAN+rVV10", "program": "our DFT code", "energy_above_hull_meV_per_atom": 126, "magnetic_order": "none"}, "notes_on_the_results": {"notes": ["The remaining notes are on the crystal's structure and ground state.", "Its volume ends 7% smaller than in the measured structure from which it began. The calculation leaves out thermal and zero-point expansion."]}, "run_times": {"this_property": ["Our DFT code, r²SCAN+rVV10 single point with Bader charges (58 atoms, 90 k-points): 28 s on 16 vCPUs (AMD EPYC)."]}}